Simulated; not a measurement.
{"formula": "Ba2V4Te3O18", "space_group": "C2/c", "property": "an insulator's quasiparticle gap, as photoemission measures it", "method": {"name": "G₀W₀, starting from the crystal as relaxed in r²SCAN", "program": "dft", "settings": {"start": "HSE06"}, "as_run": ["G₀W₀ from HSE06, by the DFT code, on the structure that r²SCAN relaxed in the DFT code, with the screening's full dependence on frequency and without spin–orbit coupling or phonons."], "by_quantity": ["band gap, least direct gap: G₀W₀ from HSE06"], "in_general": "One step of many-body perturbation theory corrects a starting functional's band edges for screened exchange and correlation. Excitons, phonons and spin–orbit coupling, which usually lower absorption edges, are left out. Started from r²SCAN it averaged 0.1 eV above 24 simple solids' measured gaps, and started from HSE06 0.3, scattering by 0.2. Those tests extrapolated the basis, where this calculation takes the DFT code's correction for it, and their errors needn't hold where compact d or f levels form a band edge. The DFT code calculates the quasiparticle levels. Our own scripts extrapolate them in k-points, apply the DFT code's correction for the incomplete basis, interpolate the corrections onto the crystal's denser bands, and for heavy atoms may estimate spin–orbit coupling from its effect in r²SCAN."}, "notes": ["G₀W₀ from HSE06, by the DFT code, on the structure that r²SCAN relaxed in the DFT code, with the screening's full dependence on frequency and without spin–orbit coupling or phonons."], "caution": "Some of these results are doubtful; see the notes after them.", "structure": {"cell": {"a": 19.897, "b": 5.672, "c": 14.824, "beta": 99.09}, "sites": [["Ba", "8f", 0.1648, 0.0761, 0.2937], ["V", "8f", 0.0169, 0.1014, 0.101], ["V", "8f", 0.2264, 0.0269, 0.0881], ["Te", "4e", 0, 0.635, 0.25], ["Te", "8f", 0.1102, 0.3965, 0.9681], ["O", "8f", 0.0264, 0.1814, 0.9822], ["O", "8f", 0.0442, 0.1438, 0.6848], ["O", "8f", 0.054, 0.2205, 0.3764], ["O", "8f", 0.0793, 0.278, 0.1483], ["O", "8f", 0.0909, 0.3157, 0.843], ["O", "8f", 0.167, 0.1209, 0.9872], ["O", "8f", 0.1962, 0.1863, 0.6443], ["O", "8f", 0.1942, 0.4258, 0.4359], ["O", "8f", 0.2371, 0.252, 0.1593]], "relaxed_in": "r²SCAN", "starting_structure": "a measured one from the Crystallography Open Database"}, "values": {"band_gap_by_G₀W₀_from_HSE06_in_eV": 5.04, "least_direct_gap_by_G₀W₀_from_HSE06_in_eV": 5.08, "excess_of_the_least_direct_gap_over_the_band_gap_by_G₀W₀_from_HSE06_in_eV": 0.04}, "notes_on_the_results": {"notes": ["Band gap by G₀W₀: 5.04 eV, indirect, from the zone-boundary point k = (0.5, 0.5, 0) to Γ. The least direct gap is 5.08 eV, at the zone-boundary point k = (0.5, 0.5, 0). Other k-points, in another valley or along a flat band, lie so near an edge in energy that whether the gap is direct is too close to tell. Taken at face value, the valence band is about as high at the zone-boundary point k = (1, 0, 0) as at the zone-boundary point k = (0.5, 0.5, 0), and the conduction band is about as high at a point near k = (0.08, 0.23, 0.08) as at Γ. Here k is in the reciprocal axes of the conventional cell.", "In HSE06, G₀W₀'s two edge states lie 4.21 eV apart. With bare exact exchange in place of HSE06's exchange and correlation they would lie 13.3 eV apart, so screening takes back 8.3 eV. The quasiparticles' weights Z are 0.79 at the top and 0.77 at the bottom.", "Convergence: 16 k-points, with the screening and the empty bands cut off at 100 eV, give an unconverged 5.24 eV between the final edge states. Extrapolating the mesh, from 5 and 16 points, changes that by −0.01 eV. The DFT code's own correction for the incomplete basis, taken from two further runs on that finer mesh, one without it and one with it and with the program's own choice of bands and screening cutoff, changes those states' separation by −0.20 eV. The numerical error is about ±0.25 eV, mostly from the basis. That error's share from the basis isn't measured for this crystal, but is taken as 40% of the correction, and at least 0.25 eV.", "The compact d levels of V converge very slowly with the basis in GW, so where they form a band edge, the gap rests on the DFT code's correction for that basis, and may be off by a few tenths of an eV. But its accuracy isn't established for V, where the error may be larger. Spin–orbit coupling changes r²SCAN's gap by under 0.02 eV."], "on_the_method": {"caveats": ["The compact d levels of V converge very slowly with the basis in GW, so where they form a band edge, the gap rests on the DFT code's correction for that basis, and may be off by a few tenths of an eV. But its accuracy isn't established for V, where the error may be larger.", "The numerical error is about ±0.25 eV, mostly from the basis. That error's share from the basis isn't measured for this crystal, but is taken as 40% of the correction, and at least 0.25 eV."], "uncertainty_of_the_calculation": {"band gap": "0.25 eV"}}}, "run_times": {"this_calculation": ["G₀W₀@HSE06 quasiparticle energies with their ground state (54 atoms, 3 k-points, 2,104 bands, 100 eV screening cutoff): 81 s on 16 vCPUs (AMD EPYC).", "G₀W₀@HSE06 quasiparticle energies with their ground state, 2 runs (54 atoms, 2,104 bands, 100 eV screening cutoff): 1.7 min (5 k-points) and 8.1 min (16 k-points) on 60 vCPUs (AMD EPYC).", "r²SCAN single point with band energies, 3 runs (54 atoms, 15 k-points): from 18 s (bands at 2 k-points) to 34 s (bands at 1 k-point) on 16 vCPUs, summing to 83 s.", "G₀W₀@HSE06 quasiparticle energies without the basis correction, with their ground state (54 atoms, 16 k-points, 2,104 bands, 100 eV screening cutoff): 2.9 min on 60 vCPUs (AMD EPYC).", "G₀W₀@HSE06 quasiparticle energies with the basis correction, with their ground state (54 atoms, 16 k-points, 1,327 bands, 100 eV screening cutoff): 13 min on 60 vCPUs (Intel Xeon).", "r²SCAN+SOC single point with band energies (54 atoms, 15 k-points, with a search for the band edges over many further k-points): 73 s on 16 vCPUs (AMD EPYC).", "Together these used 26 vCPU-hours."]}}